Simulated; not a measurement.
{"formula": "ZnInGaS4", "space_group": "I-4", "property": "orbital make-up of the electronic states", "method": {"name": "r²SCAN, with Löwdin's projections of the states", "program": "our DFT code", "known_error": "In our tests on 61 crystals, our DFT code and VASP agreed within 0.05 eV on a centre and 1 point on a share nine times in ten, but another choice of orbitals often changes a share by 10 to 60% of itself, and typically moves a centre by 0.1 eV, or by 0.3 for an early metal's d and 0.7 for a metal's p."}, "notes": ["Our DFT code projects the states on free atoms' orbitals, made orthogonal by Löwdin's method, and our own script averages over energy, so counts and shares are approximate.", "A shell's centre is the mean energy of the middle 80% of its filled states, over all its element's atoms, and its marks are the means around their 10% and 90% points. Its count includes its share of the bonds, so a formally empty shell has one too.", "In our tests against measurement (in arXiv:1505.05245 and arXiv:2007.11150), r²SCAN put the d states of Zn and Cd 1.6 to 3.2 eV too high.", "Energies are from the valence-band top, and states are counted down to −17 eV. A shell may have gaps between its marks, so its centre is a mean and needn't be a level. Weight in a distant band can pull a mark far out, and the centre too.", "The shares of the highest filled and the lowest empty state are means over any states that are degenerate with them. Those within 0.3 eV can differ, since a flatter band nearby can outweigh that state.", "The rest of the states lies in shells that aren't named, such as most elements' outer s, or in no orbital, as between the atoms. At the lowest empty state it is so large that the named shells are a poor description. Most metals' empty p shells aren't projected on, so their neighbours' counts and shares take in part of that weight.", "These states are calculated without spin–orbit coupling, which would split In 5p.", "The remaining notes are on the crystal's structure and ground state.", "The gap in r²SCAN is typically 20 to 30% too narrow, by our tests."], "values": {"filled_shells": {"Zn 3d": {"electrons_per_atom": 10.0, "centre_eV": -5.87, "lower_mark_eV": -6.2, "upper_mark_eV": -5.0}, "In 5s": {"electrons_per_atom": 0.9, "centre_eV": -5.97, "lower_mark_eV": -12.5, "upper_mark_eV": -3.2}, "In 5p": {"electrons_per_atom": 1.5, "centre_eV": null, "lower_mark_eV": null, "upper_mark_eV": -1.3}, "Ga 4s": {"electrons_per_atom": 0.9, "centre_eV": -7.36, "lower_mark_eV": -12.9, "upper_mark_eV": -4.1}, "Ga 4p": {"electrons_per_atom": 1.7, "centre_eV": null, "lower_mark_eV": null, "upper_mark_eV": -1.6}, "S 3p": {"electrons_per_atom": 4.8, "centre_eV": -2.09, "lower_mark_eV": -5.2, "upper_mark_eV": -0.4}}, "shares_within_0.3_eV_of_the_valence_band_top_percent": {"S 3p": 93, "Zn 3d": 2, "In 5p": 1, "the rest": 3}, "shares_within_0.3_eV_of_the_conduction_band_bottom_percent": {"In 5s": 31, "S 3p": 25, "Ga 4s": 6, "In 5p": 1, "the rest": 36}, "shares_of_the_highest_filled_state_percent": {"S 3p": 94, "Zn 3d": 3, "the rest": 3}, "shares_of_the_lowest_empty_state_percent": {"In 5s": 32, "S 3p": 21, "Ga 4s": 7, "the rest": 40}}, "structure": {"cell": {"a": 5.522, "c": 10.468}, "sites": [["Zn", "2a", 0, 0, 0], ["In", "2b", 0, 0, 0.5], ["Ga", "2c", 0, 0.5, 0.25], ["S", "8g", 0.2374, 0.2412, 0.1348]], "relaxed_in": "r²SCAN", "starting_structure": "a calculated one, made by putting other elements into a structure from the Materials Project or the Crystallography Open Database and relaxing it with the learned potential PET-OMat"}, "ground_state": {"method": "r²SCAN", "program": "our DFT code", "energy_above_hull_meV_per_atom": 3, "magnetic_order": "none"}, "notes_on_the_results": {"notes": ["Part of In 5p lies far down, among the s bands, which pull its lower mark down to −12.5 eV, and can pull its centre too, which comes out at −5.36 eV, so neither is given as a value.", "Part of Ga 4p lies far down, among the s bands, which pull its lower mark down to −12.3 eV, and can pull its centre too, which comes out at −5.88 eV, so neither is given as a value."]}, "run_times": {"this_property": ["Our DFT code, r²SCAN single point with density of states (7 atoms, 5×5×5 k-mesh, 12×12×12 k-mesh for the density of states): 17 s on 16 vCPUs (AMD EPYC)."]}}